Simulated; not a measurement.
{"material": "amorphous Nb₀.₈Sn₀.₂O₂.₄ on GaN", "family": "amorphous insulators on GaN and silicon carbide", "design": {"channel": "GaN", "host": "Nb", "guest": "Sn", "share": 0.2, "nitrogen": 0}, "what": "one cell of amorphous Nb₀.₈Sn₀.₂O₂.₄", "formula": "Nb24Sn6O72", "method": "Quenched from the melt with the learned potential PET-MAD, which also gave the vibrations, and relaxed with its cell in r²SCAN (our DFT code). The gap with vibrations is from one snapshot, so its difference from the gap at rest is noisy. A gap is at Γ. It passes over one filled level for every 20 anions, and up to as many empty ones that are spread over fewer than ten atoms. The number of empty levels that are passed over is 0 in r²SCAN, 0 in HSE06, and in dielectric-dependent PBE0 0 at rest and 2 in the snapshot. So those four gaps may not all end on the same level. With no empty level passed over in each, and the same filled ones, the gaps would be 3.52, 4.55, 5.44 and 4.97 eV. Our DFT code is version 0.2.0, and VASP is version 6.6.1, in our patched build r10. PET-MAD gives forces in two ways, as the gradient of its energy and by a quicker direct prediction, which needn't agree with it. This cell was quenched with the gradient, and the glasses in the method's own check against measurements with the direct forces. The optical permittivity is from r²SCAN in VASP.", "check_against_measurements": {"summary": "Barriers for holes were compared with 18 photoemission values from three groups, mostly of simple oxides on GaN. A change of insulator within one group's values was 0.63 eV off, against 1.03 eV for predicting no change, but among the metal oxides alone it was hardly better than predicting no change. Barriers for electrons failed the same check (1.6 eV off, no better than no change), and oxynitrides, the interface's own dipole and the other properties are unchecked.", "properties": {"barrier for holes": {"bar": "missed, with an error in a change of 0.63 eV, where 0.5 was allowed and predicting no change gives 1.03", "least_change_taken_as_resolved": "0.65 eV"}}, "failed": {"barrier for electrons": "an error in a change of 1.63 eV, against a bar of 0.50 and 1.60 for predicting no change"}}, "known_limit": "Against 12 measured cases on GaN and SiC, ten of this method's conduction edges were within about 0.8 eV, as often high as low. MgO's was about 3 eV too low, and that of an oxide of Al and Ti 1.5 eV too high. So a change in the barrier for electrons between insulators was no better than predicting none.", "caveats": ["By our own rule, a cell is partly crystallised if its cations' strongest Bragg peak is over half a perfect crystal's. Glassy ones have 0.15 to 0.4 of it, and some lie between.", "The hybrid's gaps of these glasses can miss those of real films by about 2 eV either way. Silica's is 9.9 eV against a measured 8.9 (Afanas'ev and Stesmans, 2000), and MgO's barriers on GaN are 2.3 eV for holes and 0.1 for electrons, against a measured 1.2 and 2.8 (Supardan and colleagues, 2019)."], "quench_ps": 13.8, "partly_crystallised": false, "density_g_cm3": 3.909, "optical_permittivity_zz": 3.793, "gap_ev": {"r2scan": 3.519, "hse06": 4.554, "dielectric_dependent_pbe0": 5.444, "dielectric_dependent_pbe0_with_vibrations": 5.198}, "cations": {"Nb": {"anions_around": 5.042, "median_bond_angstrom": 1.907}, "Sn": {"anions_around": 5.0, "median_bond_angstrom": 2.022}}, "largest_force_left_ev_angstrom": 0.055, "structure_from_learned_potential": {"lattice_angstrom": [[12.033, 0.0, 0.0], [0.0, 12.033, 0.0], [0.0, 0.0, 12.033]], "sites_fractional": [["O", 0.5342, 0.6752, 0.8833], ["O", 0.1148, 0.0252, 0.9654], ["O", 0.8371, 0.5544, 0.2681], ["O", 0.3929, 0.1507, 0.6883], ["Sn", 0.8525, 0.3803, 0.8925], ["O", 0.0831, 0.0713, 0.3966], ["O", 0.8238, 0.2912, 0.7514], ["O", 0.4535, 0.8022, 0.1332], ["O", 0.213, 0.7044, 0.0908], ["Sn", 0.3483, 0.3132, 0.6978], ["Nb", 0.7296, 0.6944, 0.5662], ["Nb", 0.1315, 0.1687, 0.5385], ["O", 0.0513, 0.8165, 0.9925], ["O", 0.9808, 0.8588, 0.7751], ["Nb", 0.7845, 0.0283, 0.3022], ["O", 0.8883, 0.6804, 0.5838], ["O", 0.6197, 0.915, 0.035], ["Nb", 0.9414, 0.4846, 0.1732], ["O", 0.4109, 0.8797, 0.9356], ["O", 0.223, 0.0483, 0.5784], ["O", 0.0891, 0.8733, 0.231], ["O", 0.462, 0.5495, 0.4835], ["O", 0.9615, 0.0824, 0.8208], ["O", 0.7286, 0.7167, 0.4045], ["Nb", 0.5626, 0.4484, 0.5173], ["O", 0.7231, 0.4806, 0.8766], ["Nb", 0.8232, 0.7129, 0.2859], ["Nb", 0.5072, 0.0941, 0.3362], ["O", 0.123, 0.665, 0.7066], ["O", 0.8655, 0.9464, 0.9927], ["O", 0.598, 0.3623, 0.3908], ["O", 0.7576, 0.8562, 0.6089], ["O", 0.3072, 0.6772, 0.8577], ["O", 0.9526, 0.7529, 0.3508], ["Sn", 0.0116, 0.7661, 0.6435], ["Nb", 0.5739, 0.3701, 0.2298], ["O", 0.4329, 0.3333, 0.8452], ["Nb", 0.8626, 0.1484, 0.7147], ["Nb", 0.2978, 0.6153, 0.9997], ["Sn", 0.7345, 0.2034, 0.0606], ["O", 0.2815, 0.6608, 0.5355], ["O", 0.3848, 0.8721, 0.5032], ["Nb", 0.4607, 0.8116, 0.8048], ["O", 0.7095, 0.3304, 0.1711], ["O", 0.551, 0.0142, 0.5996], ["Sn", 0.7597, 0.8374, 0.0673], ["Nb", 0.2734, 0.6264, 0.6866], ["Nb", 0.6844, 0.979, 0.6642], ["Nb", 0.4725, 0.9554, 0.0626], ["O", 0.6291, 0.2529, 0.9485], ["O", 0.0867, 0.8542, 0.5311], ["O", 0.4922, 0.227, 0.263], ["O", 0.6887, 0.5368, 0.5541], ["O", 0.4236, 0.5955, 0.0843], ["O", 0.8977, 0.1413, 0.2735], ["O", 0.3736, 0.9178, 0.7203], ["O", 0.4658, 0.7149, 0.3401], ["O", 0.7121, 0.6674, 0.7258], ["O", 0.7784, 0.8838, 0.2338], ["O", 0.2941, 0.478, 0.7021], ["O", 0.0044, 0.1693, 0.6251], ["O", 0.8679, 0.2454, 0.9847], ["Nb", 0.2086, 0.1147, 0.0551], ["Nb", 0.6801, 0.6308, 0.8663], ["O", 0.8962, 0.7449, 0.1319], ["Sn", 0.0348, 0.9069, 0.3876], ["O", 0.7684, 0.7245, 0.9463], ["O", 0.224, 0.4793, 0.9781], ["O", 0.6705, 0.7145, 0.1696], ["O", 0.0092, 0.4124, 0.8499], ["O", 0.2335, 0.2749, 0.5767], ["O", 0.4923, 0.1011, 0.0101], ["O", 0.5926, 0.8772, 0.7738], ["O", 0.3117, 0.2157, 0.9992], ["O", 0.9956, 0.3464, 0.221], ["O", 0.8857, 0.4745, 0.0356], ["O", 0.0813, 0.2765, 0.4182], ["O", 0.5767, 0.7441, 0.551], ["O", 0.7194, 0.082, 0.1619], ["O", 0.0504, 0.5917, 0.168], ["Nb", 0.0618, 0.7578, 0.1291], ["Nb", 0.4712, 0.2603, 0.9723], ["O", 0.2116, 0.2833, 0.7969], ["O", 0.7486, 0.0538, 0.7888], ["O", 0.6582, 0.0672, 0.3853], ["O", 0.559, 0.5209, 0.2356], ["Nb", 0.4293, 0.7298, 0.4993], ["O", 0.155, 0.1577, 0.1991], ["Nb", 0.5169, 0.682, 0.1976], ["Nb", 0.3814, 0.0241, 0.6052], ["O", 0.7842, 0.0908, 0.5915], ["Nb", 0.0398, 0.2045, 0.2916], ["O", 0.0998, 0.2537, 0.0072], ["O", 0.4831, 0.991, 0.2294], ["O", 0.3075, 0.008, 0.0932], ["O", 0.4908, 0.3585, 0.6186], ["Nb", 0.1416, 0.3557, 0.908], ["O", 0.4174, 0.7061, 0.6818], ["O", 0.4835, 0.3578, 0.0932], ["O", 0.8811, 0.9655, 0.4047], ["Nb", 0.9886, 0.9509, 0.9014], ["O", 0.4051, 0.0917, 0.4472]]}, "structure_after_r2scan": {"lattice_angstrom": [[11.917, 0.003, -0.043], [0.003, 11.851, -0.159], [-0.043, -0.159, 12.316]], "sites_fractional": [["O", 0.5312, 0.6643, 0.8708], ["O", 0.1081, 0.0345, 0.9669], ["O", 0.8413, 0.5587, 0.2585], ["O", 0.3946, 0.1466, 0.6863], ["Sn", 0.8585, 0.3784, 0.8957], ["O", 0.0862, 0.0726, 0.3937], ["O", 0.8264, 0.2886, 0.7561], ["O", 0.4472, 0.8109, 0.1497], ["O", 0.2174, 0.7118, 0.0764], ["Sn", 0.3486, 0.31, 0.7], ["Nb", 0.7308, 0.681, 0.5725], ["Nb", 0.1304, 0.1675, 0.5372], ["O", 0.049, 0.8241, 0.9945], ["O", 0.9754, 0.8521, 0.7791], ["Nb", 0.7826, 0.0409, 0.3007], ["O", 0.892, 0.6683, 0.576], ["O", 0.6165, 0.9109, 0.0434], ["Nb", 0.9513, 0.4902, 0.1714], ["O", 0.4129, 0.8646, 0.9412], ["O", 0.2222, 0.045, 0.5748], ["O", 0.089, 0.8729, 0.2364], ["O", 0.4672, 0.5403, 0.4813], ["O", 0.9655, 0.0808, 0.8159], ["O", 0.7295, 0.6941, 0.41], ["Nb", 0.5645, 0.4347, 0.5157], ["O", 0.7269, 0.4789, 0.881], ["Nb", 0.812, 0.7166, 0.29], ["Nb", 0.4981, 0.1111, 0.3365], ["O", 0.1204, 0.6689, 0.6959], ["O", 0.8601, 0.9502, 0.9898], ["O", 0.6028, 0.3538, 0.3876], ["O", 0.7676, 0.8479, 0.6106], ["O", 0.3044, 0.6851, 0.8455], ["O", 0.9423, 0.7622, 0.3557], ["Sn", 0.0032, 0.7695, 0.6407], ["Nb", 0.5654, 0.3684, 0.2296], ["O", 0.4378, 0.3289, 0.8426], ["Nb", 0.8648, 0.1442, 0.714], ["Nb", 0.3086, 0.6285, 0.9883], ["Sn", 0.738, 0.2007, 0.0591], ["O", 0.2827, 0.6497, 0.5344], ["O", 0.3813, 0.8643, 0.5089], ["Nb", 0.4566, 0.8089, 0.8016], ["O", 0.7023, 0.3211, 0.1738], ["O", 0.5505, 0.0025, 0.5992], ["Sn", 0.7621, 0.8429, 0.0743], ["Nb", 0.2713, 0.6248, 0.6845], ["Nb", 0.6862, 0.9703, 0.6644], ["Nb", 0.467, 0.9532, 0.0649], ["O", 0.6344, 0.2462, 0.9463], ["O", 0.0714, 0.8663, 0.5351], ["O", 0.4615, 0.2447, 0.2686], ["O", 0.6891, 0.5225, 0.5649], ["O", 0.4326, 0.6055, 0.078], ["O", 0.8987, 0.1518, 0.2748], ["O", 0.3708, 0.9166, 0.7231], ["O", 0.4599, 0.71, 0.3439], ["O", 0.7277, 0.6658, 0.7306], ["O", 0.7758, 0.8868, 0.2398], ["O", 0.2916, 0.4753, 0.7065], ["O", 0.0024, 0.1654, 0.621], ["O", 0.8723, 0.2443, 0.9868], ["Nb", 0.2061, 0.1228, 0.0546], ["Nb", 0.6814, 0.6292, 0.8652], ["O", 0.899, 0.75, 0.1352], ["Sn", 0.0283, 0.9104, 0.389], ["O", 0.759, 0.7231, 0.9581], ["O", 0.2356, 0.4901, 0.9683], ["O", 0.6675, 0.716, 0.179], ["O", 0.0135, 0.4164, 0.8497], ["O", 0.2329, 0.2745, 0.5807], ["O", 0.4909, 0.0972, 0.0065], ["O", 0.5917, 0.8713, 0.7722], ["O", 0.3131, 0.2179, 0.9963], ["O", 0.0038, 0.3548, 0.2279], ["O", 0.8954, 0.4735, 0.0363], ["O", 0.0862, 0.2803, 0.422], ["O", 0.5801, 0.7375, 0.5522], ["O", 0.7334, 0.0743, 0.1527], ["O", 0.0617, 0.5991, 0.1672], ["Nb", 0.0627, 0.7632, 0.1272], ["Nb", 0.4741, 0.2567, 0.9679], ["O", 0.2138, 0.2784, 0.7994], ["O", 0.7524, 0.0466, 0.7868], ["O", 0.6547, 0.0929, 0.3749], ["O", 0.5488, 0.5203, 0.2396], ["Nb", 0.4294, 0.72, 0.5002], ["O", 0.156, 0.1636, 0.1985], ["Nb", 0.5126, 0.6844, 0.2024], ["Nb", 0.3813, 0.0172, 0.603], ["O", 0.7795, 0.0853, 0.5942], ["Nb", 0.0437, 0.2117, 0.2944], ["O", 0.1041, 0.27, 0.0108], ["O", 0.4825, 0.0093, 0.2266], ["O", 0.3037, 0.0105, 0.0875], ["O", 0.4876, 0.3494, 0.6136], ["Nb", 0.1485, 0.3618, 0.9065], ["O", 0.4187, 0.7016, 0.6767], ["O", 0.488, 0.3552, 0.0878], ["O", 0.8759, 0.9798, 0.4041], ["Nb", 0.9848, 0.9506, 0.9019], ["O", 0.4055, 0.0875, 0.4498]]}, "run_times": ["r²SCAN and HSE06 on the channel's crystal in our DFT code (4 atoms): 11 s on 16 vCPUs (Intel Xeon).", "melt and quench of the insulator on the channel with PET-MAD, 10 runs (279 atoms): 1,299 to 2,410 s each on 16 vCPUs (AMD EPYC).", "r²SCAN relaxation of the stack in our DFT code, 10 runs (369 atoms): 455 to 1,884 s each on 16 vCPUs (Intel Xeon).", "melt, quench and vibrations of the glass with PET-MAD, on its energy's gradient, 6 runs (102 atoms): 2,597 to 2,821 s each on 4 vCPUs (AMD EPYC).", "r²SCAN relaxation of the glass in our DFT code, 6 runs (102 atoms): 143 to 684 s each on 16 vCPUs (AMD EPYC).", "levels of the glass in our DFT code, once with HSE06 and twice with dielectric-dependent PBE0, 6 runs (102 atoms): 307 to 449 s each on 16 vCPUs (AMD EPYC, Intel Xeon)."]}